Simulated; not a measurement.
{"formula": "BaSrGaGeN", "space_group": "P2_1/m", "property": "Seebeck coefficient against doping and temperature", "of": {"carriers": "electrons"}, "method": {"name": "Boltzmann equation at a constant relaxation time, on r²SCAN's bands with spin–orbit coupling and without rVV10", "program": "The DFT code and BoltzTraP2 26.3.1", "known_error": "In our tests on six undoped semimetals at 300 K, it had the wrong sign in four, and missed the measured coefficients by 9 to 177 μV/K. In later tests with the DFT code on ScAs and WSi₂, whose bands overlap by over 1 eV, it had the right signs, and missed their small coefficients by up to 7 μV/K. In our tests on 18 doped crystals with gaps under 1 eV in r²SCAN, it missed 76 measured coefficients by 24 μV/K in the median, and nine in ten by under 100."}, "notes": ["BoltzTraP2 interpolated the bands from 642 k-points that symmetry leaves distinct, and misses further points near the edges by about 2 meV.", "The undoped values hang on the gap, and the coefficient above all on the assumption that electrons and holes have the same relaxation time.", "Each mass is that of one parabolic band with as many electrons and the same conductivity or Seebeck coefficient. Those are of the electrons alone, and count the undoped crystal's own among them.", "The values without an axis are for grains of all orientations side by side. In so low a symmetry the axes are the conductivity's principal ones, which are found anew at each doping and temperature.", "While one sign of carrier conducts, the coefficient depends on how the relaxation time changes with energy, and not on its length. The second set of values has scattering in proportion to the density of states, which in doped crystals missed measurements by more, nearly always falling short, and sometimes had the wrong sign.", "The highest power factor is sought among the dopings of 10¹⁷ to 10²¹ per cm³ that give the coefficient the carriers' own sign, and leave the Fermi level within 0.5 eV of the gap.", "Doping only moves the Fermi level in the static crystal's bands, which is crude at 10²¹ per cm³. Phonon drag and polarons are left out, and whether the crystal can be so doped or so heated isn't calculated."], "caution": "Some of these results are doubtful; see the notes after them.", "values": {"net_doping_per_cm3": [1e+18, 1e+19, 1e+20, 1e+21], "seebeck_coefficient_microvolt_per_K": {"300 K": [76, -196, -120, -28], "600 K": [85, 41, -152, -56], "900 K": [70, 56, -76, -82]}, "seebeck_coefficient_with_scattering_by_density_of_states_microvolt_per_K": {"300 K": [108, -130, -83, -4], "600 K": [100, 71, -92, -13], "900 K": [95, 87, -4, -27]}, "seebeck_coefficient_by_axis_microvolt_per_K": {"best conducting": {"300 K": [204, -116, -121, -32], "600 K": [175, 145, -117, -67], "900 K": [148, 140, 11, -99]}, "second": {"300 K": [-266, -274, -116, -22], "600 K": [-194, -220, -180, -40], "900 K": [-181, -191, -196, -59]}, "third": {"300 K": [-189, -264, -127, -32], "600 K": [-175, -180, -188, -61], "900 K": [-182, -180, -189, -82]}}, "conductivity_over_relaxation_time_1e18_per_ohm_m_s": {"300 K": [0.44, 0.67, 5.4, 41], "600 K": [3.2, 3.1, 5.6, 39], "900 K": [7.5, 7.3, 7.8, 37]}, "conductivity_over_relaxation_time_by_axis_1e18_per_ohm_m_s": {"best conducting": {"300 K": [0.95, 0.97, 7.0, 57], "600 K": [7.3, 6.5, 7.8, 55], "900 K": [17, 16, 13, 54]}, "second": {"300 K": [0.27, 0.77, 6.8, 44], "600 K": [1.6, 1.9, 6.4, 41], "900 K": [3.6, 3.8, 6.8, 37]}, "third": {"300 K": [0.11, 0.26, 2.5, 22], "600 K": [0.75, 0.85, 2.5, 21], "900 K": [1.8, 1.9, 3.1, 20]}}, "undoped_seebeck_coefficient_microvolt_per_K": {"300 K": 123, "600 K": 89, "900 K": 72}, "undoped_seebeck_coefficient_with_scattering_by_density_of_states_microvolt_per_K": {"300 K": 138, "600 K": 103, "900 K": 96}, "undoped_seebeck_coefficient_by_axis_microvolt_per_K": {"best conducting": {"300 K": 234, "600 K": 178, "900 K": 149}, "second": {"300 K": -228, "600 K": -190, "900 K": -180}, "third": {"300 K": -174, "600 K": -176, "900 K": -182}}, "undoped_conductivity_over_relaxation_time_1e18_per_ohm_m_s": {"300 K": 0.47, "600 K": 3.2, "900 K": 7.5}, "undoped_conductivity_over_relaxation_time_by_axis_1e18_per_ohm_m_s": {"best conducting": {"300 K": 1.1, "600 K": 7.4, "900 K": 17}, "second": {"300 K": 0.25, "600 K": 1.6, "900 K": 3.6}, "third": {"300 K": 0.1, "600 K": 0.74, "900 K": 1.8}}, "undoped_carriers_of_each_sign_per_cm3": {"300 K": 2.7e+18, "600 K": 2.1e+19, "900 K": 5.3e+19}, "fermi_level_above_the_conduction_band_bottom_eV": {"300 K": [-0.05, -0.02, 0.07, 0.33], "600 K": [-0.06, -0.05, 0.04, 0.32], "900 K": [-0.06, -0.06, 0.01, 0.3]}, "conductivity_mass_in_electron_masses": {"300 K": [0.51, 0.51, 0.52, 0.69], "600 K": [0.54, 0.54, 0.55, 0.72], "900 K": [0.59, 0.59, 0.6, 0.77]}, "seebeck_mass_in_electron_masses": {"300 K": [0.97, 0.97, 0.97, 0.95], "600 K": [0.97, 0.97, 0.97, 0.96], "900 K": [0.97, 0.97, 0.97, 0.97]}, "highest_power_factor_over_relaxation_time_1e10_W_per_m_K2_s": {"300 K": 7.7, "600 K": 19, "900 K": 28}, "doping_at_that_power_factor_per_cm3": {"300 K": 9e+19, "600 K": 3e+20, "900 K": 5e+20}, "seebeck_coefficient_at_that_power_factor_microvolt_per_K": {"300 K": -129, "600 K": -119, "900 K": -112}, "gap_of_these_bands_eV": 0.1}, "structure": {"cell": {"a": 7.057, "b": 4.111, "c": 9.007, "beta": 108.74}, "sites": [["Ba", "2e", 0.2078, 0.25, 0.4621], ["Sr", "2e", 0.1854, 0.25, 0.881], ["Ga", "2e", 0.5362, 0.25, 0.236], ["Ge", "2e", 0.6692, 0.25, 0.8103], ["N", "2e", 0.8179, 0.25, 0.3172]], "relaxed_in": "r²SCAN+rVV10", "starting_structure": "a calculated one from the Open Quantum Materials Database"}, "ground_state": {"method": "r²SCAN+rVV10", "program": "dft", "energy_above_hull_meV_per_atom": 19, "magnetic_order": "none"}, "notes_on_the_results": {"notes": ["The undoped crystal's own electrons and holes change the coefficient by 10 μV/K or more up to 10¹⁹ per cm³ at 300 K, up to 10²⁰ at 600 K and up to 10²⁰ at 900 K, and the second set's often at heavier doping and lower temperature too. Those values, of which some even have their sign reversed, hang on the gap, and on giving electrons and holes the same relaxation time. r²SCAN usually makes a gap too narrow. HSE06 gives these bands a gap of 0.37 eV.", "The bands have a gap of 0.10 eV, against a gap of 0.10 eV without spin–orbit coupling. A narrow gap or an overlap can change much with the method, and these results with it.", "Within 0.3 eV of their bottom, the conduction bands have minima at a point near k = (0.5, 0.47, −0.5) (2 valleys). Here k is in the reciprocal axes of the conventional cell. Valleys with a barrier of under 15 meV between them count as one.", "The remaining notes are on the crystal's structure and ground state.", "In r²SCAN+rVV10, a gap as narrow as this crystal's is often half the real one, or less."]}, "run_times": {"this_property": ["r²SCAN single point, 2 runs (10 atoms): 8 s (36 k-points) and 18 s (144 k-points) on 4 vCPUs (AMD EPYC).", "r²SCAN single point with band energies (10 atoms, 96 k-points, bands at 155 k-points): 13 s on 16 vCPUs (AMD EPYC).", "r²SCAN single point with band energies, 2 runs (10 atoms, 96 k-points): 20 s (bands at 19 k-points) and 26 s (bands at 36 k-points) on 4 vCPUs (AMD EPYC).", "r²SCAN+SOC single point with band energies, 4 runs (10 atoms, 72 k-points): from 19 s (bands at 49 k-points) to 53 s (bands at 257 k-points) on 16 vCPUs (AMD EPYC), summing to 2.6 min.", "BoltzTraP2, band interpolation and Boltzmann transport (10 atoms, 6 bands, 642 irreducible k-points): 18 s on 4 vCPUs (AMD EPYC).", "BoltzTraP2, band interpolation and search for valleys (10 atoms, 6 bands, 642 irreducible k-points): 17 s on 4 vCPUs (AMD EPYC).", "Together these used 52 vCPU-minutes."]}}